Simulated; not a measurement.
{"formula": "PdF2", "space_group": "P4_2/mnm", "property": "infrared spectrum", "method": {"name": "r²SCAN, from the harmonic vibrations at Γ and the Born charges, with those charges from Berry phases, and with the electronic permittivity in HSE06", "program": "dft", "known_error": "In our tests of r²SCAN on 200 measured infrared and Raman lines of 41 crystals, half of the frequencies were within 1.6% and nine in ten within 7%, soft ones worst, but no intensity was compared with a measurement; none of those tests was on a magnet."}, "notes": ["In our tests HSE06's electronic permittivity was 5% below the measured one in MnO, and 7 to 25% below PBEsol+U's in four oxides.", "By symmetry, the optical modes are A1g + B1g + B2g + Eg, seen in Raman spectra alone; A2u + 3Eu, seen in infrared spectra alone; and A2g + 2B1u, seen in neither.", "Only a few kinds of bond are examined in naming a mode's motion, so it may also stretch others.", "The lines are at their harmonic, transverse frequencies. Stability away from Γ wasn't calculated. Intensities are areas, averaged over directions and for a mole of the formula as it's written. A relative one has the largest as 100, and is null where symmetry forbids the line. Brackets give the direction of the field that is absorbed. Only the main shares of the kinetic energy are given.", "The remaining notes are on the crystal's structure and ground state.", "r²SCAN can choose the wrong magnetic order, or give one to a crystal that really has none."], "caution": "The crystal's structure or ground state is in some doubt; see the notes after the results.", "structure": {"cell": {"a": 5.017, "c": 3.348}, "sites": [["Pd", "2a", 0, 0, 0], ["F", "4f", 0.303, 0.303, 0]], "relaxed_in": "r²SCAN", "starting_structure": "a measured one from the Crystallography Open Database"}, "values": {"infrared_active_lines": 4, "strongest_line_cm-1": 402, "its_intensity_km_per_mol": 398, "total_intensity_km_per_mol": 702, "highest_polar_longitudinal_frequency_cm-1": 486, "lines": [{"frequency_cm-1": 33, "symmetry": "B1g", "relative_intensity": null, "raman_active": true, "kinetic_energy": "F 100%"}, {"frequency_cm-1": 107, "symmetry": "B1u", "relative_intensity": null, "raman_active": false, "kinetic_energy": "Pd 81%, F 19%"}, {"frequency_cm-1": 173, "symmetry": "A2g", "relative_intensity": null, "raman_active": false, "kinetic_energy": "F 100%"}, {"frequency_cm-1": 178, "symmetry": "Eu (⊥ c)", "relative_intensity": 4, "raman_active": false, "kinetic_energy": "F 71%, Pd 29%"}, {"frequency_cm-1": 213, "symmetry": "Eu (⊥ c)", "relative_intensity": 4, "raman_active": false, "kinetic_energy": "Pd 83%, F 17%"}, {"frequency_cm-1": 275, "symmetry": "Eg", "relative_intensity": null, "raman_active": true, "kinetic_energy": "F 100%", "motion": "stretches Pd–F"}, {"frequency_cm-1": 308, "symmetry": "A2u (∥ c)", "relative_intensity": 69, "raman_active": false, "kinetic_energy": "F 74%, Pd 26%", "motion": "stretches Pd–F"}, {"frequency_cm-1": 321, "symmetry": "B1u", "relative_intensity": null, "raman_active": false, "kinetic_energy": "F 81%, Pd 19%", "motion": "stretches Pd–F"}, {"frequency_cm-1": 373, "symmetry": "A1g", "relative_intensity": null, "raman_active": true, "kinetic_energy": "F 100%", "motion": "stretches Pd–F"}, {"frequency_cm-1": 402, "symmetry": "Eu (⊥ c)", "relative_intensity": 100, "raman_active": false, "kinetic_energy": "F 85%", "motion": "stretches Pd–F"}, {"frequency_cm-1": 432, "symmetry": "B2g", "relative_intensity": null, "raman_active": true, "kinetic_energy": "F 100%", "motion": "stretches Pd–F"}]}, "ground_state": {"method": "r²SCAN", "program": "dft", "energy_above_hull_meV_per_atom": 0, "magnetic_order": "antiferromagnetic"}, "notes_on_the_results": {"notes": ["The Born charges, as means over directions and each element's atoms, are 2.40 for Pd and −1.20 for F. A line's dipole needn't follow from the mean Born charges, since their principal values run from 1.84 to 2.80 for Pd and from −1.76 to −0.45 for F.", "The remaining notes are on the crystal's structure and ground state.", "Without a U, the gap in r²SCAN of a compound with moments on an open d shell can be several times too narrow."]}, "run_times": {"this_property": ["r²SCAN finite-difference Γ-point phonons with their ground state (6 atoms, 250 k-points, spin-polarised): 75 s on 16 vCPUs (AMD EPYC).", "r²SCAN single point with Berry-phase polarisation, 4 runs (6 atoms, 704 k-points, spin-polarised): 53 to 84 s each on 4 vCPUs (AMD EPYC), summing to 5.0 min.", "r²SCAN single point with Berry-phase polarisation, 2 runs (6 atoms, 704 k-points, spin-polarised): 36 to 47 s each on 16 vCPUs (AMD EPYC).", "HSE06 single point (6 atoms, 90 k-points, spin-polarised): 14 s on 16 vCPUs (AMD EPYC).", "HSE06 DFPT permittivity and Born charges with their ground state (6 atoms, 90 k-points, 360-point k-mesh for the field's response in a reduced basis, 768-point k-mesh for the sum of the electric susceptibility, 36-point k-mesh for the exact exchange in that response, spin-polarised): 15 min on 16 vCPUs (AMD EPYC).", "Together these used 5.2 vCPU-hours."]}}